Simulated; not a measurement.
{"formula": "RbMnCrF6", "space_group": "P312", "property": "electric field gradients and quadrupole couplings", "method": {"name": "r²SCAN+U (U = 1.7 eV on Mn and 1 eV on Cr)", "program": "dft", "known_error": "In our tests on 74 crystals, none a known magnet or with a U, 83 quadrupole couplings lay typically 10% from the measured ones, but small ones can be far off, and in four salts with nearly degenerate d orbitals Fe's Mössbauer splittings were mostly 1.6 to 3 times too large."}, "notes": ["The gradients are for atoms at rest. Vzz is the tensor's principal value of largest size. A coupling is the size of eQVzz/h, for the isotope's tabulated quadrupole moment Q (Stone, IAEA, INDC(NDS)-0833, 2021).", "The gradients are those of the magnetic state, whose order, uneven filling of the orbitals or slight distortion can give a site a gradient or an asymmetry that the structure's symmetry forbids. Where it makes a site's atoms differ, the largest is given. An NQR line leaves out the hyperfine field of that order, which would split it.", "The remaining notes are on the crystal's structure and ground state.", "In our tests on five chlorides and bromides, the gap in r²SCAN with a U was up to 1.5 eV too narrow. We have tested no fluoride, whose gap may be several eV too narrow.", "r²SCAN+U can choose the wrong magnetic order, or give one to a crystal that really has none."], "caution": "The crystal's structure or ground state is in some doubt; see the notes after the results.", "values": {"sites": {"Rb": {"Vzz_1e21_V_per_m2": -4.53, "asymmetry": 0.0, "isotope": "87Rb", "quadrupole_coupling_size_MHz": 14.6, "highest_NQR_line_MHz": 7.31}, "Mn": {"Vzz_1e21_V_per_m2": 2.74, "asymmetry": 0.0, "Vzz_axis": "along c", "isotope": "55Mn", "quadrupole_coupling_size_MHz": 21.9, "highest_NQR_line_MHz": 6.57}, "Cr": {"Vzz_1e21_V_per_m2": 0.49, "asymmetry": 0.0, "isotope": "53Cr", "quadrupole_coupling_size_MHz": 1.78, "highest_NQR_line_MHz": 0.891}, "F": {"Vzz_1e21_V_per_m2": 7.04, "asymmetry": 0.65}}}, "structure": {"cell": {"a": 5.441, "c": 5.998}, "sites": [["Rb", "1a", 0, 0, 0], ["Mn", "1d", "1/3", "2/3", 0.5], ["Cr", "1f", "2/3", "1/3", 0.5], ["F", "6l", 0.3894, 0.0281, 0.6797]], "relaxed_in": "r²SCAN+U (U = 1.7 eV on Mn and 1 eV on Cr)", "starting_structure": "a calculated one from the Alexandria database"}, "ground_state": {"method": "r²SCAN+U", "program": "dft", "energy_above_hull_meV_per_atom": 8, "magnetic_order": "ferromagnetic", "kind_of_order_is_decided_in_this_method": false}, "notes_on_the_results": {"notes": ["By Löwdin's projections, Mn's d orbitals hold 5.19 electrons, and dxy + dx²−y² − (dxz + dyz)/2 − dz² is +0.02, with z along the axis of Vzz. These counts move charge from anions to cations, so they compare only between sites with like neighbours, and to about 0.03 electron. A positive imbalance makes Vzz more positive, but uneven p orbitals, which aren't counted, often outweigh it.", "The remaining notes are on the crystal's structure and ground state.", "Another structure of this formula, one from our own calculations in space group Imma, lies 8 meV per atom below the crystal.", "The magnetic order is undecided, since the lowest states are too close to rank with confidence."]}, "run_times": {"this_property": ["r²SCAN+U single point with electric field gradients (9 atoms, 392 k-points, spin-polarised): 40 s on 4 vCPUs (AMD EPYC).", "r²SCAN+U single point (9 atoms, 392 k-points, spin-polarised): 88 s on 4 vCPUs (Intel Xeon).", "Together these used 8.5 vCPU-minutes."]}}